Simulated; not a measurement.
{"formula": "RbCo(SeO4)2", "space_group": "P-1", "property": "band gap", "method": {"name": "HSE06, without phonons or spin–orbit coupling", "program": "dft", "known_error": "In our tests on 44 magnetic insulators of 3d metals, HSE06 missed the measured gap, mostly an edge of absorption, by 0.7 eV on average, and was usually too wide."}, "notes": ["The least direct gap is taken within one spin.", "HSE06's band edges were sought on its k-mesh, at points where the ground state's bands lie at or near their edges, and where its own levels pointed to a narrower gap. So a place that symmetry doesn't fix is usually taken from those bands, and is only rough.", "Excitations within a partly filled d shell can absorb light far below this gap.", "Coordinates of k are in the reciprocal axes of the conventional cell.", "The remaining notes are on the crystal's structure and ground state.", "The crystal's structure is within 0.1 Å of space group P-3.", "r²SCAN+U can choose the wrong magnetic order, or give one to a crystal that really has none.", "With a U, an order of the d orbitals can distort a crystal far more than it really does."], "caution": "The crystal's structure or ground state is in some doubt; see the notes after the results.", "values": {"band_gap_eV": 2.82, "gap_type": "between opposite spins", "valence_top_at": "zone-boundary point k = (0, 0, 0.5)", "conduction_bottom_at": "zone-boundary point k = (0.5, 0.5, 0)", "least_direct_gap_eV": 2.91, "least_direct_gap_at": "near k = (0.44, 0.37, −0.29)", "sizes_of_the_largest_moments_within_atomic_spheres_μB": {"Co": 3.15, "O": 0.1}}, "structure": {"cell": {"a": 4.937, "b": 4.974, "c": 8.61, "alpha": 89.78, "beta": 89.77, "gamma": 60.33}, "sites": [["Rb", "1a", 0, 0, 0], ["Co", "1b", 0, 0, 0.5], ["Se", "2i", 0.3341, 0.3357, 0.6999], ["O", "2i", 0.0359, 0.3006, 0.6381], ["O", "2i", 0.3073, 0.6627, 0.6367], ["O", "2i", 0.3312, 0.9638, 0.3597], ["O", "2i", 0.3333, 0.3358, 0.8879]], "relaxed_in": "r²SCAN+U (U = 2.3 eV on Co)", "starting_structure": "a calculated one, made by putting other elements into a structure from the Materials Project or the Crystallography Open Database and relaxing it with the learned potential PET-OMat"}, "ground_state": {"method": "r²SCAN+U", "program": "dft", "energy_above_hull_meV_per_atom": 13, "band_gap_eV": 1.51, "magnetic_order": "ferromagnetic", "kind_of_order_is_decided_in_this_method": false}, "notes_on_the_results": {"notes": ["The valence top is in the majority spin, and the conduction bottom in the other.", "The remaining notes are on the crystal's structure and ground state.", "The crystal's relaxation began in space group P-3 with 12 atoms in the primitive cell, and didn't keep that symmetry.", "The magnetic order is undecided, since the lowest states are too close to rank with confidence.", "The gap depends on the order: in r²SCAN+U and on the same k-points, another state, with opposed spins and no net moment, has a gap that is 0.05 eV wider."]}, "run_times": {"this_property": ["HSE06 single point with band energies (12 atoms, 60 k-points, bands at 10 k-points, spin-polarised): 2.0 min on 16 vCPUs (Intel Xeon)."]}}